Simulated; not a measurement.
{"formula": "MnPt4Zn5", "space_group": "Pmma", "property": "relaxed structure and formation energy", "method": {"name": "r²SCAN", "program": "our DFT code", "known_error": "On magnetic metals in our tests, it missed measured formation enthalpies by 0.08 eV per atom and volumes by 2% on average. Its competing phases and elements may have used any of our builds. Put on one zero, their energies agreed within 0.13 meV per atom in nine of ten, but about one magnetic run in fifty ended in another state."}, "notes": ["A learned potential took the relaxation's first steps, and DFT finished it. No distortion of lower symmetry was looked for, except any that an order of spins or orbitals brings, so the crystal may be unstable against one.", "The values with spin–orbit coupling rest on a further run, with no atom moved and the spins started along c. All the others leave it out. In our tests on six compounds, our DFT code and VASP differed by 0.01 eV per atom on average in the coupling's effect on the formation energy.", "The hull is built from a list of measured and predicted phases of these elements, in the same method. Most of those were relaxed by a learned potential and then loosely by DFT, which in a few left the potential's cell as it was.", "In our tests the cohesive energies of 22 transition metals missed by 0.4 eV per atom on average, and a compound carries its elements' errors in proportion.", "The states at the Fermi level are averaged over about 0.1 eV.", "A label such as Pt1 counts that element's sites, in the structure's order.", "The formation energy is relative to antiferromagnetic δ-Mn (lower in r²SCAN than its usual form), fcc Pt and hcp Zn.", "Our list of phases has no other structure of this formula, so none was compared.", "r²SCAN can give a metal moments that are too large, or that the real one lacks, and can choose the wrong order."], "caution": "Some of these results are doubtful; see the notes after them.", "values": {"formation_energy_eV_per_atom": -0.497, "energy_above_hull_meV_per_atom": 92, "cohesive_energy_eV_per_atom": 3.83, "band_gap_eV": 0.0, "states_at_fermi_level_per_eV_per_atom": 0.33, "unenhanced_sommerfeld_coefficient_mJ_per_K2_per_mol_of_atoms": 0.77, "density_g_per_cm3": 13.58, "volume_Å3_per_atom": 14.21, "magnetic_order": "antiferromagnetic", "kind_of_order_is_decided_in_this_method": true, "net_moment_μB_per_formula_unit": 0.0, "formation_energy_with_spin_orbit_eV_per_atom": -0.47, "band_gap_with_spin_orbit_eV": 0.0, "states_at_fermi_level_with_spin_orbit_per_eV_per_atom": 0.34, "dimensions_of_bonding": 3, "is_polar": false, "nearest_neighbours_Å": {"Pt–Zn": 2.6, "Mn–Zn": 2.67}, "neighbours": {"Mn": "8 Zn (6 at 2.67 and 2 at 2.68 Å), 2 Pt at 2.73 Å and 2 Mn at 2.91 Å [anticuboctahedron]", "Pt1": "8 Zn at 2.60 to 2.70 Å, 1 Mn at 2.73 Å and 3 Pt (1 at 2.87 and 2 at 2.94 Å) [anticuboctahedron]", "Pt2": "8 Zn (5 at 2.66, 2 at 2.68 and 1 at 2.69 Å) and 4 Pt (1 at 2.85, 1 at 2.87 and 2 at 2.97 Å)", "Zn1": "8 Pt (4 at 2.66 and 4 at 2.68 Å) and 4 Zn (2 at 2.84 and 2 at 2.96 Å) [anticuboctahedron]", "Zn2": "4 Pt (1 at 2.60, 2 at 2.62 and 1 at 2.65 Å), 4 Mn (3 at 2.67 and 1 at 2.68 Å) and 4 Zn (1 at 2.78, 1 at 2.82 and 2 at 2.91 Å) [anticuboctahedron]", "Zn3": "8 Pt at 2.66 to 2.70 Å and 4 Zn (1 at 2.78, 1 at 2.84 and 2 at 2.95 Å) [anticuboctahedron]"}, "lowest_mixture_of_other_formulas": [{"formula": "Pt7Zn12", "space_group": "Pbam", "share_of_atoms": 0.76, "formation_energy_eV_per_atom": -0.542, "structure_is_from": "the Materials Project"}, {"formula": "MnPt", "space_group": "P4/mmm", "share_of_atoms": 0.16, "formation_energy_eV_per_atom": -0.76, "structure_is_from": "the Materials Project"}, {"formula": "MnPt2Zn", "space_group": "I4/mmm", "share_of_atoms": 0.08, "formation_energy_eV_per_atom": -0.699, "structure_is_from": "the Materials Project"}], "energy_above_that_mixture_meV_per_atom": 92}, "structure": {"cell": {"a": 4.453, "b": 14.059, "c": 4.539}, "sites": [["Mn", "2e", 0.25, 0, 0.2069], ["Pt", "4k", 0.25, 0.1944, 0.2113], ["Pt", "4k", 0.25, 0.3986, 0.2162], ["Zn", "2f", 0.25, 0.5, 0.7151], ["Zn", "4k", 0.25, 0.1005, 0.706], ["Zn", "4k", 0.25, 0.2982, 0.7127]], "relaxed_in": "r²SCAN", "before_relaxation": {"source": "a calculated one from the Alexandria database", "space_group": "P4/mmm", "cell": {"a": 3.175, "c": 14.39}, "sites": [["Mn", "1a", 0, 0, 0], ["Pt", "2g", 0, 0, 0.1934], ["Pt", "2g", 0, 0, 0.3982], ["Zn", "1d", 0.5, 0.5, 0.5], ["Zn", "2h", 0.5, 0.5, 0.0972], ["Zn", "2h", 0.5, 0.5, 0.297]]}}, "notes_on_the_results": {"notes": ["In a separate calculation of its elastic constants at 0 K, a strain lowered the structure's energy, so it came out mechanically unstable. These values are for it undistorted.", "The crystal's relaxation began in space group P4/mmm with 10 atoms in the primitive cell, and didn't keep that symmetry.", "Against the structure on which the magnetic orders were first compared, the lowest one's relaxation strains the crystal by up to 1.3% and shifts atoms by up to 0.20 Å."]}, "run_times": {"relaxation_and_ground_state": ["The learned potential PET-OMat, first guess at the structure, which DFT may not use (10 atoms): 8 s on 4 vCPUs (Intel Xeon).", "Our DFT code, r²SCAN single point, 2 runs (10 atoms, spin-polarised): 15 s (64 k-points) and 15 s (256 k-points, light settings) on 4 vCPUs (AMD EPYC).", "Our DFT code, r²SCAN single point, 13 runs (spin-polarised): from 10 s (20 atoms, 128 k-points, light settings) to 2.4 min (40 atoms, 200 k-points) on 16 vCPUs, summing to 7.7 min.", "Our DFT code, r²SCAN relaxation, 5 runs (spin-polarised): from 13 s (10 atoms, 288 k-points, 6 steps) to 86 s (40 atoms, 72 k-points, 8 steps) on 16 vCPUs (AMD EPYC), summing to 3.5 min.", "Our DFT code, r²SCAN single point with band energies (40 atoms, 200 k-points, bands at 84 k-points, spin-polarised): 2.7 min on 16 vCPUs (AMD EPYC).", "Our DFT code, r²SCAN single point with density of states (40 atoms, 32 k-points, 256-point k-mesh for the density of states, spin-polarised): 72 s on 16 vCPUs (AMD EPYC).", "Our DFT code, r²SCAN+SOC single point with density of states (40 atoms, 32 k-points, 256-point k-mesh for the density of states): 4.8 min on 16 vCPUs (AMD EPYC).", "Together these used 5.4 vCPU-hours."]}}